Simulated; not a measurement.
{"formula": "Sr3Ge2B6O16", "space_group": "P-1", "property": "point defect", "of": {"defect": "Al on Ge's site"}, "method": {"name": "r²SCAN supercell at one k-point, searched from several starting structures in PBEsol, relaxed in VASP, given its energies by single points in our DFT code, corrected for its size, and set against HSE06's band edges", "program": "VASP 6.6.1 for the supercells' structures, with our DFT code for their energies, our DFT code for the band edges and the permittivity, and pydefect 0.10.1 for the correction", "known_error": "Twenty-four acceptors' levels were 0.26 eV from measured ones on average, and mostly too deep, and localised holes were up to 0.8 eV too deep; formation energies were 0.5 eV off for Schottky and Frenkel pairs, nearly all in halides, and a like calculation of neutral oxygen vacancies was 0.8 eV off. All those tests but the oxygen vacancies' had VASP's energies for the supercells, and not our DFT code's. The cells weren't relaxed again in our DFT code, which would usually change the energies only slightly. A capture's relaxation and emission peak are more sensitive to that."}, "notes": ["Charges from +1 to −1 were calculated, in a supercell of 108 atoms whose images lie 10.2 Å apart. There, at one mean-value k-point, away from Γ, VASP relaxed eleven defect structures with PBEsol, and then, with r²SCAN, the best at each charge that the defect held. A relaxation stops, often at its first step in the second functional, once it is predicted to gain under 4 meV more in the first or 8 meV in the second, and that gain is counted. One that runs out of steps may have up to 50 meV left. The size correction (after Kumagai and Oba) uses a static permittivity of 7.4 to 9.2 by axis.", "The remaining notes are on the crystal's structure and ground state.", "The gap in r²SCAN is typically 20 to 30% too narrow, by our tests."], "caution": "Some of these results are doubtful; see the notes after them.", "values": {"host_band_gap_eV": 6.61, "stable_charges": [0, -1], "further_charges_may_be_stable": true, "transition_levels": [{"charges": "0/-1", "above_valence_band_eV": 1.67, "below_conduction_band_eV": 4.94, "kind": "hole localised at the defect"}], "formation_energy_with_fermi_level_at_valence_band_top_eV": {"+1": null, "0": 1.4, "-1": 3.08}, "formation_energy_with_fermi_level_in_mid_gap_eV": -0.23, "growth_for_these_energies": {"favours_the_defect": "most", "chemical_potentials_from_elements_at_0_K_eV": {"Al": -6.76, "Ge": -3.53}, "in_equilibrium_with": ["O₂ gas at 1000 K and 1 bar", "solid SrGeO₃ from the Materials Project", "solid SrB₂O₄ from the Materials Project", "solid SrAlB₃O₇ (structure by analogy)"]}, "unpaired_electrons": {"0": 1, "-1": 0}, "capture_of_a_carrier": {"charge_before": 0, "captures": "electron", "zero_phonon_line_eV": 4.94, "relaxation_energy_eV": 1.37, "mean_phonon_energy_meV": 94, "huang_rhys_factor": 14.7, "classical_barrier_to_nonradiative_capture_eV": 2.31, "emission_peak_if_radiative_eV": 3.56, "emission_width_at_300_K_eV": 0.87}}, "structure": {"cell": {"a": 5.005, "b": 7.343, "c": 8.483, "alpha": 76.49, "beta": 77.2, "gamma": 89.74}, "sites": [["Sr", "1a", 0, 0, 0], ["Sr", "2i", 0.0967, 0.593, 0.7575], ["Ge", "2i", 0.2991, 0.1856, 0.553], ["B", "2i", 0.2707, 0.7422, 0.3042], ["B", "2i", 0.46, 0.3117, 0.9606], ["B", "2i", 0.4611, 0.0903, 0.2409], ["O", "2i", 0.0293, 0.3074, 0.6406], ["O", "2i", 0.1869, 0.3216, 0.9883], ["O", "2i", 0.266, 0.1827, 0.3535], ["O", "2i", 0.2935, 0.9639, 0.6885], ["O", "2i", 0.3312, 0.9347, 0.2043], ["O", "2i", 0.3748, 0.6112, 0.1974], ["O", "2i", 0.3871, 0.704, 0.454], ["O", "2i", 0.409, 0.7719, 0.9147]], "relaxed_in": "r²SCAN", "starting_structure": "a measured one from the Crystallography Open Database"}, "ground_state": {"method": "r²SCAN", "program": "our DFT code", "energy_above_hull_meV_per_atom": 0, "magnetic_order": "none"}, "notes_on_the_results": {"notes": ["Aligned by the mean electrostatic potential, HSE06's valence-band top lies 0.87 eV below r²SCAN's, and its conduction-band bottom 0.36 eV above r²SCAN's, whose gap is 5.38 eV with the supercell's settings. Unless it is said below, a deep level stays put while those edges move, so its depth changes by that edge's shift.", "The formation energies and levels are from single points in our DFT code with r²SCAN, at the same k-point, on the structures that VASP relaxed: the perfect cell's and the defect's at charges of +1, 0 and −1, and also as the trapped hole distorts it. The elements' energies are our DFT code's too, as the chemical potentials are. The structures, the spins, the orbitals that decide which states count and the relaxation that follows a capture are VASP's. So are r²SCAN's own gap and band edges above, and the energy by which the perfect crystal traps a carrier, which therefore compares only roughly with the energies here.", "At the level (0/−1) the hole is localised on a single O (one with 1 Al, 1 B and 1 Sr neighbours). Its energy is taken from the orbital that it empties, in the distorted cell with that orbital filled, since r²SCAN would spread it out, and moves with the valence-band top from r²SCAN to HSE06. It isn't known whether the defect can turn positive, since no starting structure put a second hole into the first one's distortion.", "At a charge of −1, it has 4 O at 1.75 Å, where Ge had 4 O at 1.75 Å. At a charge of 0 the defect has the localised hole. 77% of its orbital is on one O, with 11% on another O nearby. The first O's bond to B, of 1.42 Å, lengthens by 0.10 Å, its bond to Al, of 1.76 Å, lengthens by 0.10 Å, and its bond to Sr, of 2.56 Å, lengthens by 0.19 Å.", "At a charge of +1 it or the atoms near it can rearrange, but the best such structure that was found didn't come out stable: it has 4 O at 1.72 to 1.88 Å, where Ge had 4 O at 1.75 Å, and one O atom has moved 0.8 Å towards the defect's site, and two O have formed a bond of 1.53 Å.", "At a charge of 0 the defect can capture an electron from the conduction-band bottom, which frees 4.94 eV. The atoms then move, by 2.7 amu^½ Å in mass-weighted distance, and give 1.37 eV to phonons, so the emission peaks at 3.56 eV. Of that relaxation, 0.40 eV is the correction for the cell's size, mostly for the ions' polarisation beyond it. The motion and its forces are only those within the cell. By the forces that set off that motion, the phonons' mean energy is 94 meV, and so the Huang–Rhys factor is 15. That makes the band 0.85 eV wide at half its height in the cold, and 0.87 eV at 300 K. The two states' parabolas cross 2.3 eV up, which is the classical barrier to capture without light. Any error in HSE06's gap passes into these energies. Stiff modes rule the phonons' mean energy, so the Huang–Rhys factor is a lower bound. The electron is taken from its band's edge, though by this method it first traps itself in this crystal, by 1.33 eV, which would lower the zero-phonon line by as much. In our tests in GaN, this method's emission peaks were 0.15 to 0.9 eV too low.", "By this method a hole also traps itself in the perfect crystal, by 1.06 eV, so no more than the rest of its depth binds it to the defect.", "O₂ is taken as no richer than at 1000 K and 1 bar, and all else is at 0 K. With the Fermi level less than 3.53 eV below the conduction-band bottom its energy is below zero, so it would form until it had pushed the Fermi level back.", "Only the nearest neighbours are listed, so longer bonds may be left out. HSE06 often makes so wide a gap too narrow, by a few tenths of an eV or, in the widest, by over 2 eV, so levels may lie further from one edge or both than is given, and one just inside the true gap may be missed. The edges' error also passes into the formation energies of charged states, and of those with a shallow or localised carrier.", "With two or more holes, this defect may have a lower structure than the search found, since two O atoms can then bond, and not every pair was tried. So the values that this is likeliest to change aren't given, and the others are for the structures that were found."]}, "run_times": {"this_property": ["Our DFT code, r²SCAN single point (27 atoms, 36 k-points): 20 s on 4 vCPUs (Intel Xeon).", "Our DFT code, HSE06 single point with band energies (27 atoms, 24 k-points, bands at 1 k-point): 2.9 min on 16 vCPUs (Intel Xeon).", "Our DFT code, r²SCAN single point with band energies (27 atoms, 72 k-points, bands at 4 k-points): 16 s on 16 vCPUs (Intel Xeon).", "Our DFT code, r²SCAN DFPT Γ-point phonons, permittivity and Born charges with their ground state (27 atoms, 36 k-points, further k-points of its own for the field's response): 73 s on 16 vCPUs (AMD EPYC).", "pydefect, finite-size charge corrections, 20 runs: 2 to 8 s each on 4 vCPUs, summing to 69 s.", "Our DFT code, r²SCAN single point, 5 runs (108 atoms, 1 k-point): from 26 s to 64 s (both of those: charged cell) on 4 vCPUs (Intel Xeon), summing to 3.9 min.", "Our DFT code, r²SCAN single point with band energies (27 atoms, 72 k-points, bands at 14 k-points): 37 s on 4 vCPUs (Intel Xeon).", "Its runs, timed or not, include those on the perfect crystal, and any on an element, but not those behind its hull of competing phases."]}}